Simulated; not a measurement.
{"formula": "Mn2AlC", "space_group": "R3m", "property": "relaxed structure and formation energy", "method": {"name": "r²SCAN", "program": "dft", "known_error": "On magnetic metals in our tests, it missed measured formation enthalpies by 0.08 eV per atom and volumes by 2% on average. Its competing phases and elements may have used any of our builds. Put on one zero, their energies agreed within 0.13 meV per atom in nine of ten, but about one magnetic run in fifty ended in another state."}, "notes": ["A learned potential took the relaxation's first steps, and DFT finished it. No distortion of lower symmetry was looked for, except any that an order of spins or orbitals brings, so the crystal may be unstable against one.", "The hull is built from a list of measured and predicted phases of these elements, in the same method. Most of those were relaxed by a learned potential and then loosely by DFT, which in a few left the potential's cell as it was.", "In our tests the cohesive energies of 22 transition metals missed by 0.4 eV per atom on average, and a compound carries its elements' errors in proportion.", "The states at the Fermi level are averaged over about 0.1 eV.", "A label such as Mn1 counts that element's sites, in the structure's order.", "r²SCAN can give a metal moments that are too large, or that the real one lacks, and can choose the wrong order."], "caution": "Some of these results are doubtful; see the notes after them.", "values": {"formation_energy_eV_per_atom": -0.18, "energy_above_hull_meV_per_atom": 24, "cohesive_energy_eV_per_atom": 4.6, "band_gap_eV": 0.0, "states_at_fermi_level_per_eV_per_atom": 0.35, "unenhanced_sommerfeld_coefficient_mJ_per_K2_per_mol_of_atoms": 0.83, "density_g_per_cm3": 5.49, "volume_Å3_per_atom": 11.27, "magnetic_order": "antiferromagnetic", "kind_of_order_is_decided_in_this_method": true, "net_moment_μB_per_formula_unit": 0.0, "dimensions_of_bonding": 3, "is_polar": true, "nearest_neighbours_Å": {"Mn–C": 1.97, "Mn–Al": 2.68}, "neighbours": {"Mn1": "3 C at 1.97 Å, 3 Al at 2.68 Å and 9 Mn (3 at 2.73 and 6 at 2.85 Å)", "Mn2": "3 C at 1.98 Å, 3 Al at 2.68 Å and 9 Mn (3 at 2.73 and 6 at 2.85 Å)", "Al": "6 Mn at 2.68 Å and 6 Al at 2.85 Å", "C": "6 Mn (3 at 1.97 and 3 at 1.98 Å) [CMn₆ octahedron]"}, "lowest_mixture_of_other_formulas": [{"formula": "Mn3AlC", "space_group": "Pm-3m", "share_of_atoms": 0.625, "formation_energy_eV_per_atom": -0.185, "structure_is_from": "the Materials Project"}, {"formula": "MnAl", "space_group": "P4/mmm", "share_of_atoms": 0.25, "formation_energy_eV_per_atom": -0.324, "structure_is_from": "the Materials Project"}, {"formula": "C", "share_of_atoms": 0.125}], "energy_above_that_mixture_meV_per_atom": 17}, "structure": {"cell": {"a": 2.849, "c": 19.227}, "sites": [["Mn", "3a", 0, 0, 0], ["Mn", "3a", 0, 0, 0.2199], ["Al", "3a", 0, 0, 0.4435], ["C", "3a", 0, 0, 0.6103]], "relaxed_in": "r²SCAN", "before_relaxation": {"source": "a calculated one from the Alexandria database", "space_group": "R3m", "cell": {"a": 2.869, "c": 18.59}, "sites": [["Mn", "3a", 0, 0, 0], ["Mn", "3a", 0, 0, 0.22], ["Al", "3a", 0, 0, 0.4439], ["C", "3a", 0, 0, 0.6099]]}}, "notes_on_the_results": {"notes": ["Through its 3 C, each Mn shares edges with 3 Mn, and corners with 9 Mn (Mn–C–Mn 92 to 180°). That count leaves out Al.", "The formation energy is relative to antiferromagnetic δ-Mn (lower in r²SCAN than its usual form), fcc Al and graphite.", "The crystal lies 24 meV per atom above another structure of this formula, one built by analogy with a form of Cr₂AlC, in space group P6_3/mmc. That structure has a formation energy of −0.203 eV per atom and 11.3 Å³ per atom, and is listed with 8 atoms in its primitive cell. On its own mesh of k-points, that structure's gap is zero in r²SCAN."]}, "run_times": {"relaxation_and_ground_state": ["The learned potential PET-OMat, first guess at the structure, which DFT may not use (4 atoms): 12 s on 4 vCPUs (AMD EPYC).", "r²SCAN single point, 10 runs: from 5 s (4 atoms, 256 k-points, spin-polarised) to 13 s (4 atoms, 1,024 k-points, spin-polarised, light settings) on 4 vCPUs (AMD EPYC), summing to 91 s.", "r²SCAN single point, 8 runs (spin-polarised): from 6 s (8 atoms, 484 k-points, light settings) to 22 s (8 atoms, 576 k-points, light settings) on 16 vCPUs, summing to 92 s.", "r²SCAN relaxation, 2 runs (4 atoms, 1,024 k-points, spin-polarised): 16 s (7 steps) and 17 s (6 steps) on 4 vCPUs (AMD EPYC).", "r²SCAN relaxation, 4 runs (spin-polarised): from 9 s (8 atoms, 484 k-points, 6 steps) to 24 s (4 atoms, 6,125 k-points, 6 steps) on 16 vCPUs, summing to 63 s.", "r²SCAN single point with band energies (8 atoms, 2,888 k-points, bands at 266 k-points, spin-polarised): 17 s on 16 vCPUs (AMD EPYC).", "Together these used 55 vCPU-minutes."]}}